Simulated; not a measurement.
{"material": "amorphous Si₀.₆Ge₀.₄O₂ on monolayer MoSe₂", "family": "amorphous insulators on monolayer channels", "design": {"channel": "MoSe2", "host": "Si", "guest": "Ge", "share": 0.4, "nitrogen": 0}, "what": "one cell of amorphous Si₀.₆Ge₀.₄O₂", "formula": "Ge15O76Si23", "method": "Quenched from the melt with the learned potential PET-MAD, which also gave the vibrations, and relaxed with its cell in r²SCAN (our DFT code). The gap with vibrations is from one snapshot, so its difference from the gap at rest is noisy. A gap is at Γ. It passes over one filled level for every 20 anions, and up to as many empty ones that are spread over fewer than ten atoms. The optical permittivity is from r²SCAN in VASP.", "check_against_measurements": {"summary": "This method failed its check, against 20 barriers for holes by photoemission on MoS₂ and WS₂ of one or more layers. A change of insulator was 1.31 eV off (root mean square), where 0.5 was allowed and predicting no change gives 1.28. The values were 1.0 eV off, and the worst, one each of TiO₂ and ZnO, 2.5 eV. Three changes of channel on silica were 0.95 eV off, against 0.57. Six conduction edges by internal photoemission were from 0.4 eV too low to 1.4 eV too high. These figures are from before hydrogen was tethered to the anions in the melt. The channel's gap, which the barrier for electrons subtracts, is unchecked, as are the density, the permittivity and the bonds.", "properties": {}}, "caveats": ["By our own rule, a cell is partly crystallised if its cations' strongest Bragg peak is over half a perfect crystal's. Glassy ones have 0.15 to 0.4 of it, and some lie between.", "The hybrid's gaps of these glasses can miss those of real films by about 2 eV either way. Silica's is 9.9 eV against a measured 8.9 (Afanas'ev and Stesmans, 2000)."], "quench_ps": 14.1, "partly_crystallised": false, "density_g_cm3": 2.771, "optical_permittivity_zz": 2.207, "gap_ev": {"r2scan": 4.217, "hse06": 5.426, "dielectric_dependent_pbe0": 8.372, "dielectric_dependent_pbe0_with_vibrations": 7.996}, "cations": {"Ge": {"anions_around": 4.067, "median_bond_angstrom": 1.746}, "Si": {"anions_around": 4.0, "median_bond_angstrom": 1.621}}, "largest_force_left_ev_angstrom": 0.058, "structure_from_learned_potential": {"lattice_angstrom": [[12.044, 0.0, 0.0], [0.0, 12.044, 0.0], [0.0, 0.0, 12.044]], "sites_fractional": [["Ge", 0.6769, 0.1181, 0.4064], ["O", 0.7261, 0.3929, 0.0083], ["O", 0.6905, 0.4488, 0.5343], ["O", 0.8887, 0.5187, 0.614], ["O", 0.4369, 0.383, 0.1687], ["O", 0.1192, 0.8303, 0.6936], ["Ge", 0.8974, 0.9317, 0.432], ["Ge", 0.631, 0.1169, 0.1297], ["O", 0.0947, 0.5019, 0.3905], ["Si", 0.6922, 0.7914, 0.4531], ["O", 0.029, 0.2308, 0.8451], ["O", 0.9265, 0.3078, 0.0403], ["Si", 0.3855, 0.1504, 0.0257], ["O", 0.2553, 0.6607, 0.7317], ["O", 0.2394, 0.8166, 0.497], ["O", 0.7689, 0.6046, 0.9845], ["O", 0.6582, 0.7638, 0.0935], ["Si", 0.1625, 0.8719, 0.0607], ["O", 0.919, 0.0701, 0.0042], ["O", 0.1401, 0.9777, 0.1396], ["Si", 0.4352, 0.5718, 0.9579], ["Ge", 0.9415, 0.937, 0.9402], ["O", 0.8179, 0.3855, 0.2121], ["O", 0.4546, 0.2871, 0.3683], ["Ge", 0.7803, 0.3425, 0.7705], ["Si", 0.2685, 0.3698, 0.9353], ["O", 0.0707, 0.386, 0.2115], ["O", 0.0709, 0.8746, 0.9616], ["O", 0.8729, 0.4464, 0.8178], ["O", 0.4517, 0.512, 0.3231], ["O", 0.3977, 0.9216, 0.3894], ["O", 0.1189, 0.1865, 0.072], ["O", 0.3148, 0.1111, 0.1334], ["O", 0.1073, 0.205, 0.4701], ["Si", 0.1976, 0.155, 0.557], ["Si", 0.36, 0.736, 0.7722], ["O", 0.5145, 0.5433, 0.6123], ["O", 0.2078, 0.5654, 0.2144], ["O", 0.9497, 0.2165, 0.3065], ["Si", 0.1592, 0.4586, 0.2819], ["Ge", 0.7949, 0.7273, 0.0569], ["O", 0.6475, 0.4023, 0.7448], ["Si", 0.1971, 0.6973, 0.2414], ["O", 0.1913, 0.0222, 0.5631], ["O", 0.4553, 0.7396, 0.6793], ["O", 0.1083, 0.7132, 0.3401], ["Si", 0.8033, 0.3233, 0.094], ["Ge", 0.4598, 0.2304, 0.501], ["O", 0.62, 0.8932, 0.3968], ["O", 0.6747, 0.9935, 0.0705], ["Ge", 0.5167, 0.9398, 0.3114], ["Si", 0.8541, 0.7224, 0.3054], ["Si", 0.9615, 0.4955, 0.7261], ["Si", 0.397, 0.3856, 0.2996], ["O", 0.5018, 0.8808, 0.9496], ["Ge", 0.4924, 0.5218, 0.182], ["O", 0.6253, 0.7201, 0.5438], ["O", 0.6328, 0.5301, 0.1488], ["Si", 0.3751, 0.9218, 0.9231], ["Si", 0.1121, 0.293, 0.7578], ["Ge", 0.1315, 0.8927, 0.561], ["O", 0.3494, 0.4748, 0.9285], ["Si", 0.3413, 0.7976, 0.4143], ["O", 0.0071, 0.0237, 0.3874], ["O", 0.8672, 0.6859, 0.175], ["O", 0.3395, 0.2654, 0.9796], ["O", 0.4239, 0.6093, 0.0887], ["O", 0.7258, 0.7118, 0.3486], ["O", 0.1558, 0.1412, 0.2803], ["O", 0.34, 0.8662, 0.8059], ["O", 0.1542, 0.7586, 0.1306], ["O", 0.1565, 0.2015, 0.674], ["O", 0.8892, 0.8524, 0.3073], ["O", 0.7419, 0.2054, 0.1237], ["O", 0.0871, 0.6407, 0.5511], ["O", 0.7111, 0.2527, 0.3665], ["Si", 0.0501, 0.6252, 0.4239], ["O", 0.5087, 0.3266, 0.5961], ["O", 0.4094, 0.6768, 0.8822], ["Si", 0.6725, 0.5169, 0.0187], ["O", 0.8456, 0.8317, 0.9703], ["O", 0.998, 0.8654, 0.5191], ["O", 0.595, 0.0741, 0.2764], ["O", 0.8248, 0.3108, 0.6338], ["O", 0.2875, 0.8776, 0.0138], ["O", 0.9207, 0.6404, 0.39], ["O", 0.0505, 0.3974, 0.7001], ["O", 0.8816, 0.3967, 0.4362], ["O", 0.9279, 0.0068, 0.8087], ["O", 0.3104, 0.7499, 0.2915], ["O", 0.4251, 0.7067, 0.4692], ["O", 0.0249, 0.6081, 0.766], ["Ge", 0.0657, 0.3201, 0.0833], ["Si", 0.0498, 0.1458, 0.3635], ["O", 0.2235, 0.3406, 0.8138], ["O", 0.7937, 0.2183, 0.8468], ["O", 0.5582, 0.1203, 0.4923], ["O", 0.5136, 0.1661, 0.0661], ["Ge", 0.9176, 0.1419, 0.8734], ["O", 0.3765, 0.057, 0.9279], ["Si", 0.1819, 0.1033, 0.1566], ["Ge", 0.8421, 0.308, 0.3317], ["Si", 0.504, 0.6735, 0.5742], ["Ge", 0.582, 0.8808, 0.0675], ["O", 0.1583, 0.4012, 0.0074], ["O", 0.8003, 0.0543, 0.4304], ["O", 0.5626, 0.5281, 0.9419], ["O", 0.3271, 0.1876, 0.5347], ["Ge", 0.1193, 0.6857, 0.6854], ["O", 0.7946, 0.8517, 0.5108], ["O", 0.4876, 0.8974, 0.1779], ["Si", 0.5896, 0.4312, 0.6226], ["Si", 0.821, 0.4203, 0.5517], ["O", 0.2645, 0.3816, 0.3168]]}, "structure_after_r2scan": {"lattice_angstrom": [[11.823, -0.054, -0.185], [-0.054, 11.91, 0.292], [-0.185, 0.292, 12.569]], "sites_fractional": [["Ge", 0.6787, 0.1179, 0.4006], ["O", 0.7343, 0.388, 0.0142], ["O", 0.6787, 0.4566, 0.5237], ["O", 0.8819, 0.5211, 0.5992], ["O", 0.4269, 0.3766, 0.1738], ["O", 0.1473, 0.8259, 0.6788], ["Ge", 0.8932, 0.9295, 0.4443], ["Ge", 0.638, 0.1157, 0.1324], ["O", 0.0956, 0.4955, 0.3927], ["Si", 0.6828, 0.7892, 0.4506], ["O", 0.0247, 0.2111, 0.8025], ["O", 0.9391, 0.3148, 0.0443], ["Si", 0.3871, 0.1436, 0.0298], ["O", 0.2553, 0.6513, 0.7453], ["O", 0.2183, 0.8617, 0.4676], ["O", 0.7801, 0.6041, 0.0077], ["O", 0.6536, 0.7553, 0.1092], ["Si", 0.1591, 0.8671, 0.06], ["O", 0.9239, 0.079, 0.9875], ["O", 0.1458, 0.9732, 0.1335], ["Si", 0.444, 0.5667, 0.953], ["Ge", 0.9321, 0.9377, 0.9443], ["O", 0.8331, 0.3834, 0.2097], ["O", 0.464, 0.2816, 0.3676], ["Ge", 0.7718, 0.3443, 0.7527], ["Si", 0.2685, 0.3683, 0.9386], ["O", 0.0822, 0.3864, 0.2161], ["O", 0.0647, 0.8761, 0.9638], ["O", 0.8655, 0.4489, 0.7987], ["O", 0.4618, 0.5107, 0.3119], ["O", 0.3962, 0.9386, 0.3799], ["O", 0.125, 0.1893, 0.0839], ["O", 0.3234, 0.1059, 0.1392], ["O", 0.1236, 0.2057, 0.4609], ["Si", 0.2054, 0.1633, 0.56], ["Si", 0.3612, 0.7356, 0.774], ["O", 0.4956, 0.546, 0.6011], ["O", 0.2162, 0.5695, 0.2293], ["O", 0.9573, 0.2134, 0.3128], ["Si", 0.1651, 0.4584, 0.2919], ["Ge", 0.7943, 0.7256, 0.0788], ["O", 0.6379, 0.4069, 0.7279], ["Si", 0.1931, 0.7016, 0.2457], ["O", 0.1702, 0.0384, 0.6012], ["O", 0.4445, 0.7435, 0.6747], ["O", 0.1062, 0.7094, 0.3407], ["Si", 0.817, 0.3204, 0.0987], ["Ge", 0.4657, 0.2236, 0.497], ["O", 0.6192, 0.8925, 0.3826], ["O", 0.6795, 0.9886, 0.0855], ["Ge", 0.5127, 0.9451, 0.3015], ["Si", 0.8532, 0.7224, 0.3211], ["Si", 0.9541, 0.501, 0.7109], ["Si", 0.4023, 0.3832, 0.3017], ["O", 0.5034, 0.8754, 0.9604], ["Ge", 0.4927, 0.514, 0.1747], ["O", 0.6042, 0.7241, 0.5346], ["O", 0.6358, 0.5146, 0.1487], ["Si", 0.3735, 0.9133, 0.9293], ["Si", 0.1132, 0.2985, 0.7451], ["Ge", 0.1247, 0.909, 0.5606], ["O", 0.3572, 0.4693, 0.9213], ["Si", 0.3252, 0.8205, 0.4072], ["O", 0.0175, 0.0182, 0.4081], ["O", 0.8681, 0.6906, 0.1969], ["O", 0.3383, 0.259, 0.9802], ["O", 0.4269, 0.6014, 0.0767], ["O", 0.723, 0.7067, 0.3592], ["O", 0.1602, 0.1226, 0.2818], ["O", 0.3437, 0.8637, 0.8136], ["O", 0.1421, 0.7548, 0.1346], ["O", 0.1851, 0.2437, 0.6557], ["O", 0.89, 0.8534, 0.3257], ["O", 0.7568, 0.1989, 0.1298], ["O", 0.1084, 0.6351, 0.5463], ["O", 0.7134, 0.2533, 0.3553], ["Si", 0.0561, 0.6187, 0.4277], ["O", 0.5006, 0.3272, 0.5841], ["O", 0.426, 0.6739, 0.875], ["Si", 0.681, 0.5109, 0.0269], ["O", 0.8371, 0.8368, 0.994], ["O", 0.9853, 0.8689, 0.5451], ["O", 0.5942, 0.0791, 0.2731], ["O", 0.8139, 0.312, 0.6236], ["O", 0.2834, 0.8604, 0.0119], ["O", 0.9222, 0.6374, 0.4046], ["O", 0.0482, 0.4067, 0.6924], ["O", 0.8744, 0.397, 0.4327], ["O", 0.9037, 0.9941, 0.8112], ["O", 0.3022, 0.7705, 0.2896], ["O", 0.3928, 0.7209, 0.4754], ["O", 0.016, 0.6162, 0.7457], ["Ge", 0.0783, 0.3256, 0.0933], ["Si", 0.0606, 0.1388, 0.3664], ["O", 0.2066, 0.3411, 0.8285], ["O", 0.7864, 0.2196, 0.8322], ["O", 0.5703, 0.1184, 0.4919], ["O", 0.5205, 0.1638, 0.0616], ["Ge", 0.9094, 0.1367, 0.853], ["O", 0.3713, 0.0492, 0.9404], ["Si", 0.1882, 0.0969, 0.1619], ["Ge", 0.8494, 0.3075, 0.3308], ["Si", 0.4823, 0.6807, 0.5709], ["Ge", 0.5816, 0.8772, 0.0775], ["O", 0.1714, 0.407, 0.0178], ["O", 0.8052, 0.0559, 0.4289], ["O", 0.5739, 0.5248, 0.945], ["O", 0.3383, 0.1633, 0.5303], ["Ge", 0.1268, 0.6823, 0.6764], ["O", 0.7826, 0.8495, 0.5127], ["O", 0.4825, 0.8994, 0.176], ["Si", 0.578, 0.4367, 0.6091], ["Si", 0.8114, 0.4229, 0.54], ["O", 0.2714, 0.3812, 0.3324]]}, "run_times": ["r²SCAN and HSE06 on the channel in our DFT code, 2 runs (3 to 12 atoms): 10 to 58 s each on 16 vCPUs (AMD EPYC).", "melt, quench and vibrations of the glass with PET-MAD, 6 runs (114 atoms): 1,279 to 2,424 s each on 4 vCPUs (AMD EPYC, Intel Xeon).", "r²SCAN relaxation of the glass in our DFT code, 6 runs (114 atoms): 92 to 279 s each on 16 vCPUs (AMD EPYC, Intel Xeon).", "levels of the glass in our DFT code, once with HSE06 and twice with dielectric-dependent PBE0, 6 runs (114 atoms): 265 to 495 s each on 16 vCPUs (AMD EPYC, Intel Xeon).", "melt and quench of the film with PET-MAD, 16 runs (147 atoms): 1,094 to 2,030 s each on 4 vCPUs (AMD EPYC, Intel Xeon).", "relaxation of the sheet on the film with PET-MAD and D3, 16 runs (183 atoms): 310 to 762 s each on 4 vCPUs (AMD EPYC, Intel Xeon).", "r²SCAN+rVV10 relaxation of the stack in our DFT code, 16 runs (183 atoms): 74 to 275 s each on 16 vCPUs (AMD EPYC)."]}